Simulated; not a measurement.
{"reaction": "[HfF(OH)₃(H₂O)₃] + HF ⇌ [HfF₂(OH)₂(H₂O)₂] + 2 H₂O", "what": "Exchange of hydroxide, oxide or water for HF, to give Hf(IV) with 2 × fluoride, at a net charge of 0", "ligand": {"name": "fluoride", "as_a_neutral_molecule": "HF", "SMILES_without_its_movable_protons,_and_with_its_donors_numbered": "[F-:1]"}, "about": "An equilibrium in water at 25 °C and infinite dilution, of the sort that decides what wet etches, cleans and polishes dissolve and keep in solution. A complex here has one central atom, and is given in its lowest form found, with whatever number of bound waters that has. Ions and ligands are crossed to fill series, so many of these species would really precipitate, polymerise or react further, or form too slowly to be seen, and none of that is considered.", "series": ["Exchange of hydroxide, oxide or water for HF, to give M(IV) with 2 × fluoride, at a net charge of 0", "Exchange of hydroxide, oxide or water for L, with a charge of 0, to give Hf(IV) with 2 × L, at a net charge of 0", "Exchange of hydroxide, oxide or water for HF, to give Hf(IV) with n × fluoride, at a net charge of 0", "Exchange of hydroxide, oxide or water for HF, to give Hf(IV) with 2 × fluoride, at a net charge of q"], "method": {"solvent": "There are two models of the water, both inside a continuum. The fuller one gives each solute 12 explicit outer waters, beyond any that are bound to its centre. The other has no outer waters. The continuum has no hydrogen bonds, and hydrates small or highly charged ions too weakly, so without outer waters a reaction that neutralises charge is often too favourable by many powers of ten.", "structures": "The learned potential OrbMol-v2, with a cheap continuum and corrections from DFT, searched the number of bound waters, the donors, the protons' places, the shape and the conformation. The lowest forms were then relaxed in B3LYP-D4 by PySCF, in C-PCM water with SMD's radii, with def2-SVP on H to F, def2-TZVP on heavier atoms (less the main groups' f functions), and diffuse functions on N, chalcogens and halogens. They were ranked by their free energy in ωB97M-V, the main method, less 8 kJ/mol for each bound water, which is our estimate of its gain from outer waters. The lowest was given outer waters, as were any close second and any likely form with one or two more bound waters, which may last only among outer ones. The lowest of those was then taken, by that method and the potential's vibrations, or by DFT's own where those were in doubt. It's used in every method. The model with no outer waters uses the form from which that cluster was begun, which needn't be its own lowest. Except under its clusters, a species is described below as it is with no outer waters.", "outer_waters": "The learned potential searched about 250 arrangements of the outer waters on that form, and B3LYP-D4 relaxed the whole of the likeliest cluster in which the solute keeps its protons and ligands. Its vibrations are from one-sided differences of DFT's forces, less the potential's estimate of their anharmonic error. A solute X has the chemical potential of X(H₂O)₁₂, less that of (H₂O)₁₂ at a twelfth of the liquid's concentration. One minimum so stands for the liquid's many arrangements. Bound waters may come off as it relaxes, which leaves more than 12 outer ones, and those further ones are subtracted at water's own chemical potential. The solute's conformation isn't searched again among the waters, so it may keep an inner hydrogen bond that they would really open. A free ligand, or an ion with only water's ligands, usually has the mean of two or three independent searches. Any CCSD(T) value with outer waters is ωB97M-V's, plus what CCSD(T) changes in the reaction without them, in which each proton is for this counted as H₃O⁺ less H₂O. There is none if a species has another form among the waters.", "free_energies": "All methods share the terms for nuclear motion: a rigid rotor with B3LYP-D4's unscaled harmonic vibrations, from differences of its forces, with Grimme's free-rotor entropy for modes under about 100 cm⁻¹. Small imaginary wavenumbers, which waters' nearly free turns often give, count as real. The terms include the spin's multiplicity and the symmetry number, which for a complex and its clusters is that of its donors on the nearest ideal polyhedron, halved if it's chiral and its ligand isn't. A linear complex has the whole molecule's, if that is larger. Other forms, conformers and orbital degeneracy aren't counted. Solutes are at 1 mol/L, and water is the pure liquid.", "stand_ins": "So it searched again, with a closed-shell element standing in for the centre, for the outer waters of [HfF(OH)₃(H₂O)₂], and for the outer waters of [HfF₂(OH)₂(H₂O)₂]. DFT relaxed both results with the real element, and the second was taken if it was clearly lower or a new form.", "energies": "Final energies are single points by PySCF, in the def2-TZVPD basis with density fitting, in SMD's continuum of water at 25 °C, with SMD18's radii for Br and I and at least 2 Å for each metal. Elements past Kr have def2's scalar-relativistic core potentials, and there is no other relativity, no spin–orbit coupling and no counterpoise correction. The second continuum is C-PCM, with 1.2 times the van der Waals radii (1.32 Å for H, and at least 2.4 Å for metals) and no surface tensions. The values in a vacuum are on the same structures. There most ions with two or more negative charges don't bind their last electrons, which only the basis holds in. CCSD(T) is a composite estimate of its basis limit in a vacuum, with ωB97M-V's solvation energy added: Hartree–Fock in quadruple zeta, MP2's correlation extrapolated from triple and quadruple zeta (both by PySCF), and Psi4's DLPNO-CCSD(T) less its local MP2 in triple zeta, with its normal cut-offs, but for a tight one on pairs and looser ones on triples. The bases are jun-cc-pV(n+d)Z for H, B to F and Al to Cl, cc-pwCVnZ for the d block, and aug-cc-pwCVnZ less its highest diffuse shell for the heavier p block, with core potentials from Cu on. The d block's outer cores and the heavier p block's d shells are correlated, and other cores are frozen. On 14 small reactions of ours, the local approximation was 0.014 eV (0.6% of their mean size) from canonical CCSD(T) on average, and at most 0.04 eV (3%), and bound every complex a little too weakly.", "water": "With outer waters, a water molecule's chemical potential is the step from (H₂O)₁₂ to (H₂O)₁₃, by the means of about 16 searches of each. Without them, it's that of one molecule in the continuum, at 55.34 mol/L.", "properties": "Charges, spins and Wiberg's bond orders are of ωB97M-V's orbitals in SMD, in intrinsic atomic orbitals that are built on the free atoms' Hartree–Fock orbitals. The frontier levels are that calculation's too, where the lowest empty one is often a diffuse state, and the dipole is about the centre of mass.", "tests": "Of 464 species that were searched again with twice the starts, 13 came out over 14 kJ/mol lower with outer waters, which is 2.5 powers of ten in a constant, and 13 as much higher. The largest fall was 25 kJ/mol. Of 925 searches of outer waters on ions that had several, 1 ended over 25 kJ/mol above their middle one, or the lower of two. Such a stray is left out, but wouldn't be noticed in a complex with a ligand, which nearly always has only one. In 189 reactions with no outer waters, ωB97M-V/def2-QZVPPD was 2.9 kJ/mol from the main method on average (4.2% of their free energies' mean size). In 189 reactions with no outer waters, ωB97M-V by Psi4 was 0.9 kJ/mol from the main method on average (1.3% of their free energies' mean size).", "runs": "The runs below include those on rival forms, whose warnings needn't apply to the forms that are used."}, "results": [{"model": "with 12 outer waters", "equation": "[HfF(OH)₃(H₂O)₃] + HF ⇌ [HfF₂(OH)₂(H₂O)₂] + 2 H₂O", "known_error": "We found too few measured constants of this sort to check it. As a rough guide, this is the check of our binding constants. Against 553 binding constants that were measured, or follow from measured constants, ωB97M-V's values with 12 outer waters were 2.5 powers of ten off on average (50% of their mean size), with a mean error of +1.8.", "scatter": "Independent searches of one solute's outer waters scatter by about 6 kJ/mol, which here is a standard deviation of about 1.5 in the value.", "log₁₀ K of exchange": {"ωB97M-V": 6.7, "PBE0-D3(BJ)": 8.2, "r²SCAN-D4": 5.1}, "agreement": "The 3 methods agree in sign, and span 3.1, or 46% of ωB97M-V's value. They share the structures and the model of the water, whose errors aren't in that spread."}, {"model": "with no outer waters", "equation": "[HfF(OH)₃(H₂O)₂] + HF ⇌ [HfF₂(OH)₂(H₂O)₂] + H₂O", "known_error": "We found too few measured constants of this sort to check it. As a rough guide, this is the check of our binding constants. Against 553 binding constants that were measured, or follow from measured constants, ωB97M-V's values with no outer waters were 9.3 powers of ten off on average (185% of their mean size), with a mean error of +9.3.", "log₁₀ K of exchange": {"ωB97M-V": 11.2, "PBE0-D3(BJ)": 11.0, "r²SCAN-D4": 11.5, "LC-ωPBE-D3(BJ)": 11.6, "CCSD(T)": 11.1}, "agreement": "The 5 methods agree in sign, and span 0.6, or 5% of ωB97M-V's value. They share the structures and the model of the water, whose errors aren't in that spread.", "in_another_continuum": {"ωB97M-V in C-PCM": 11.2}}], "free_energy's_parts_kJ_per_mol": {"ωB97M-V energy in a vacuum": -88.8, "ωB97M-V SMD solvation": 13.7, "B3LYP-D4 nuclear motion, with spin and symmetry": 11.1, "total with no outer waters": -64.0, "ωB97M-V change to the model with outer waters": 25.9, "total with 12 outer waters": -38.0}, "species": [{"species": "[HfF(OH)₃(H₂O)₂]", "spin": "singlet", "coordination_number": 6, "shape": "distorted octahedral", "opposite_each_other": ["F and OH", "H₂O and OH", "H₂O and OH"], "bonds_to_the_centre": [{"donor": "F", "B3LYP-D4_lengths_Å": [2.019], "ωB97M-V_bond_orders": [0.61]}, {"donor": "OH", "B3LYP-D4_lengths_Å": [2.008, 2.015, 2.021], "ωB97M-V_bond_orders": [0.85, 0.82, 0.79]}, {"donor": "H₂O", "B3LYP-D4_lengths_Å": [2.348, 2.366], "ωB97M-V_bond_orders": [0.29, 0.28]}], "ωB97M-V_charges_e": {"Hf": 1.74, "F": -0.62, "H₂O, on average": 0.17, "OH, on average": -0.49}, "most_positive_proton": {"on": "O", "ωB97M-V_charge_e": 0.437, "B3LYP-D4_bond_length_Å": 0.971}, "ωB97M-V_levels_eV": {"highest filled": -10.765, "lowest empty": 0.604}, "ωB97M-V_dipole_D": 13.91, "ωB97M-V_SMD_solvation_energy_kJ_per_mol": -186.5, "CCSD_T1_diagnostic": 0.0149, "B3LYP-D4_zero_point_energy_kJ_per_mol": 224.1, "symmetry_number": 1, "searched": {"relaxations by the learned potential": 264, "constitutions ranked by DFT": 9, "forms that DFT began to relax": 6}, "other_forms": [{"form": "[HfF(OH)₃(H₂O)]", "spin": "singlet", "shape": "trigonal bipyramidal", "donors": {"F": 1, "OH": 3, "H₂O": 1}, "free_energy_above_it_with_no_outer_waters_kJ_per_mol": {"ωB97M-V": 18.4, "PBE0-D3(BJ)": 11.5, "r²SCAN-D4": 18.2, "LC-ωPBE-D3(BJ)": 14.1}}], "forms_compared_with_outer_waters": {"about": "Each is from its own search, and as DFT left it. Their free energies are by ωB97M-V and the learned potential's vibrations, and are unsure by about 10 kJ/mol. ", "forms": [{"form": "[HfF(OH)₃(H₂O)₃]", "spin": "singlet", "shape": "capped octahedral", "donors": {"F": 1, "H₂O": 3, "OH": 3}, "free_energy_kJ_per_mol": 0}, {"form": "[HfF(OH)₃(H₂O)₂]", "spin": "singlet", "shape": "octahedral", "donors": {"F": 1, "H₂O": 2, "OH": 3}, "free_energy_kJ_per_mol": 6}]}, "its_clusters_with_outer_waters": [{"its_form_in_this_cluster": {"form": "[HfF(OH)₃(H₂O)₃]", "spin": "singlet", "shape": "capped octahedral", "donors": {"F": 1, "H₂O": 3, "OH": 3}}, "hydrogen_bonds_given_to_the_outer_waters": 9, "hydrogen_bonds_taken_from_them": 7, "ωB97M-V_charge_on_them_e": -0.03, "B3LYP-D4_bonds_to_the_centre_Å": {"F": [2.054], "OH": [2.073, 2.075, 2.128], "H₂O": [2.3, 2.304, 2.32]}, "ωB97M-V_chemical_potential_less_that_with_no_outer_waters_kJ_per_mol": -12.9}]}, {"species": "HF", "spin": "singlet", "most_positive_proton": {"on": "F", "ωB97M-V_charge_e": 0.511, "B3LYP-D4_bond_length_Å": 0.936}, "ωB97M-V_most_negative_donor's_charge_e": -0.51, "ωB97M-V_levels_eV": {"highest filled": -14.327, "lowest empty": 2.126}, "ωB97M-V_dipole_D": 2.17, "ωB97M-V_SMD_solvation_energy_kJ_per_mol": -17.9, "CCSD_T1_diagnostic": 0.01, "B3LYP-D4_zero_point_energy_kJ_per_mol": 23.4, "symmetry_number": 1, "searched": {"relaxations by the learned potential": 88, "constitutions ranked by DFT": 1, "forms that DFT began to relax": 1}, "its_clusters_with_outer_waters": [{"hydrogen_bonds_given_to_the_outer_waters": 1, "hydrogen_bonds_taken_from_them": 2, "ωB97M-V_charge_on_them_e": 0.17, "ωB97M-V_chemical_potential_less_that_with_no_outer_waters_kJ_per_mol": -12.1}, {"hydrogen_bonds_given_to_the_outer_waters": 1, "hydrogen_bonds_taken_from_them": 1, "ωB97M-V_charge_on_them_e": 0.16, "ωB97M-V_chemical_potential_less_that_with_no_outer_waters_kJ_per_mol": -9.1}, {"hydrogen_bonds_given_to_the_outer_waters": 1, "hydrogen_bonds_taken_from_them": 2, "ωB97M-V_charge_on_them_e": 0.17, "ωB97M-V_chemical_potential_less_that_with_no_outer_waters_kJ_per_mol": -8.6}]}, {"species": "[HfF₂(OH)₂(H₂O)₂]", "spin": "singlet", "coordination_number": 6, "shape": "distorted octahedral", "opposite_each_other": ["F and F", "H₂O and OH", "H₂O and OH"], "bonds_to_the_centre": [{"donor": "F", "B3LYP-D4_lengths_Å": [2.009, 2.009], "ωB97M-V_bond_orders": [0.62, 0.62]}, {"donor": "OH", "B3LYP-D4_lengths_Å": [1.993, 1.994], "ωB97M-V_bond_orders": [0.87, 0.87]}, {"donor": "H₂O", "B3LYP-D4_lengths_Å": [2.335, 2.337], "ωB97M-V_bond_orders": [0.3, 0.3]}], "ωB97M-V_charges_e": {"Hf": 1.79, "F, on average": -0.61, "H₂O, on average": 0.18, "OH, on average": -0.46}, "most_positive_proton": {"on": "O", "ωB97M-V_charge_e": 0.44, "B3LYP-D4_bond_length_Å": 0.971}, "ωB97M-V_levels_eV": {"highest filled": -11.146, "lowest empty": 0.607}, "ωB97M-V_dipole_D": 12.24, "ωB97M-V_SMD_solvation_energy_kJ_per_mol": -159.9, "CCSD_T1_diagnostic": 0.0148, "B3LYP-D4_zero_point_energy_kJ_per_mol": 195.5, "symmetry_number": 2, "searched": {"relaxations by the learned potential": 264, "constitutions ranked by DFT": 14, "forms that DFT began to relax": 7}, "B3LYP-D4_harmonic_wavenumbers_cm⁻¹": "72 76 88 103 110 122 136 138 148 162 177 180 190 225 269 286 298 308 363 482 500 523 536 564 607 1570 1577 3755 3757 3830 3831 3850 3853", "B3LYP-D4_atoms_Å": "Hf 0.000 0.000 0.000; F -0.051 -0.536 -1.935; F -0.066 1.381 1.458; O -1.755 1.342 -0.762; O 1.637 -0.987 0.565; O -1.316 -1.305 0.736; O 1.304 1.686 -0.951; H -2.282 -1.292 0.721; H 2.573 -0.763 0.479; H 1.302 1.817 -1.913; H -1.895 1.453 -1.717; H 1.313 2.573 -0.556; H -1.897 2.216 -0.363", "forms_compared_with_outer_waters": {"about": "Each is from its own search, and as DFT left it. Their free energies are by ωB97M-V and the learned potential's vibrations, and are unsure by about 10 kJ/mol. ", "forms": [{"form": "[HfF₂(OH)₂(H₂O)₂]", "spin": "singlet", "shape": "octahedral", "donors": {"F": 2, "H₂O": 2, "OH": 2}, "free_energy_kJ_per_mol": 0}, {"form": "[HfF₂(OH)₂(H₂O)₄]", "spin": "singlet", "shape": "dodecahedral", "donors": {"F": 2, "H₂O": 4, "OH": 2}, "free_energy_kJ_per_mol": 26}]}, "its_clusters_with_outer_waters": [{"hydrogen_bonds_given_to_the_outer_waters": 6, "hydrogen_bonds_taken_from_them": 5, "ωB97M-V_charge_on_them_e": 0.2, "B3LYP-D4_bonds_to_the_centre_Å": {"F": [2.029, 2.052], "OH": [1.976, 2.032], "H₂O": [2.229, 2.366]}, "ωB97M-V_chemical_potential_less_that_with_no_outer_waters_kJ_per_mol": -5.9}], "the_first_cluster's_B3LYP-D4_atoms_Å": "Hf 0.000 0.000 0.000; F -0.331 -0.227 -1.989; F 0.239 0.759 1.892; O -2.108 1.068 0.120; O 1.770 -0.879 -0.025; O -1.065 -1.625 0.597; O 0.594 2.048 -0.649; H -2.014 -1.553 0.823; H 2.193 -1.480 0.630; H 0.159 2.443 -1.466; H -2.796 0.472 0.521; H 0.616 2.812 -0.002; H -2.494 1.434 -0.720; O 0.078 -3.035 2.550; H -0.379 -2.585 1.781; H -0.326 -3.912 2.631; O -1.580 2.798 2.279; H -1.972 2.393 1.475; H -0.871 2.153 2.475; O -3.214 -0.386 3.986; H -2.239 -0.539 4.060; H -3.329 0.581 4.144; O -0.471 -0.766 4.084; H -0.300 -1.655 3.701; H -0.181 -0.161 3.370; O -2.451 -0.224 -3.640; H -1.657 -0.337 -3.070; H -2.999 -1.005 -3.468; O -3.055 1.996 -2.227; H -3.950 2.354 -2.319; H -3.003 1.196 -2.813; O 2.717 -2.621 1.932; H 1.801 -2.889 2.191; H 3.121 -3.421 1.565; O -3.414 2.374 4.291; H -4.270 2.723 4.002; H -2.785 2.598 3.561; O -0.639 3.279 -2.642; H -1.554 2.925 -2.558; H -0.673 4.174 -2.240; O -3.642 -0.749 1.367; H -4.570 -0.963 1.192; H -3.555 -0.625 2.355; O 0.424 4.212 0.902; H -0.339 3.907 1.441; H 0.041 4.813 0.226; O -0.620 5.722 -1.234; H -0.051 6.436 -1.564; H -1.483 6.141 -1.086"}], "run_times": ["a search by a learned potential (OrbMol-v2, with a cheap continuum), with single points by B3LYP-D4 in C-PCM water in PySCF, 4 runs (2 to 19 atoms): 18 to 220 s each on 8 vCPUs (AMD EPYC).", "relaxation of the likeliest forms by B3LYP-D4 in C-PCM water, in PySCF, 3 runs (13 to 19 atoms): 48 to 441 s each on 8 vCPUs (AMD EPYC, Intel Xeon).", "a search by a learned potential (OrbMol-v2, with a cheap continuum), with single points and forces by B3LYP-D4 in C-PCM water in PySCF, 2 runs (19 to 20 atoms): 123 to 247 s each on 8 vCPUs (AMD EPYC, Intel Xeon).", "relaxation of the likeliest forms by B3LYP-D4 in C-PCM water, in PySCF, 2 runs (2 to 3 atoms): 16 to 17 s each on 4 vCPUs (AMD EPYC).", "vibrations by B3LYP-D4 in C-PCM water, in PySCF, 3 runs (2 to 11 atoms): 5 to 267 s each on 4 vCPUs (AMD EPYC).", "def2-TZVPD single points in PySCF, in four functionals in SMD water, and in ωB97M-V also in C-PCM and a vacuum, 11 runs (2 to 17 atoms): 9 to 389 s each on 4 vCPUs (AMD EPYC).", "vibrations by B3LYP-D4 in C-PCM water, in PySCF, 2 runs (13 to 14 atoms): 149 to 168 s each on 16 vCPUs (AMD EPYC).", "a search for forms with more bound waters by a learned potential (OrbMol-v2, with a cheap continuum), with single points by B3LYP-D4 in C-PCM water in PySCF, 2 runs (19 to 20 atoms): 76 to 77 s each on 8 vCPUs (AMD EPYC).", "a search of outer waters by a learned potential (OrbMol-v2, with a cheap continuum), 7 runs (38 to 56 atoms): 374 to 1,092 s each on 32 vCPUs (AMD EPYC, Intel Xeon).", "relaxation with outer waters by B3LYP-D4 in C-PCM water, in PySCF, 11 runs (38 to 56 atoms): 313 to 1,190 s each on 16 vCPUs (AMD EPYC, Intel Xeon).", "a search of outer waters by a learned potential (OrbMol-v2, with a cheap continuum), with a closed-shell stand-in for the centre, 4 runs (49 to 56 atoms): 596 to 1,416 s each on 32 vCPUs (AMD EPYC, Intel Xeon).", "def2-TZVPD single points in PySCF, in three functionals in SMD water, 2 runs (49 to 50 atoms): 900 to 1,036 s each on 16 vCPUs (AMD EPYC, Intel Xeon).", "def2-TZVPD single points in PySCF, in three functionals in SMD water, 2 runs (55 to 56 atoms): 696 to 813 s each on 32 vCPUs (AMD EPYC).", "vibrations with outer waters by B3LYP-D4 in C-PCM water, in PySCF, 7 runs (38 to 56 atoms): 856 to 2,813 s each on 32 vCPUs (AMD EPYC).", "def2-TZVPD single points in PySCF, in three functionals in SMD water, 3 runs (38 atoms): 551 to 857 s each on 8 vCPUs (AMD EPYC, Intel Xeon)."]}